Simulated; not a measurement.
{"formula": "SrMg9Zn3", "space_group": "C2/m", "property": "Bader charges", "method": {"name": "r²SCAN, with Bader's analysis of the density", "program": "our DFT code", "known_error": "In our tests on over 100 crystals, our DFT code's and VASP's mean charges of an element differed by 0.01 e in the median, and by about 0.3 e at most, in perchlorates, where our DFT code's match a calculation with all the electrons."}, "notes": ["Sites are numbered by element in the order of the structure's list, and are given only where an element's atoms differ by 0.05 e or more.", "A Bader charge is not an oxidation state: in a salt it's usually smaller, and in an alloy it also counts how the atoms share the space.", "Our own script averages the atoms' charges, and gives any maximum of the density on a bond between two like atoms of a non-metal or metalloid to those atoms.", "Electrons between the atoms, as in an electride, count as an atom's unless the density has a maximum there."], "values": {"mean_charges_e": {"Sr": 1.22, "Mg": 0.94, "Zn": -3.04}, "charges_of_unlike_sites_e": {"Mg1": 0.82, "Mg2": 0.91, "Mg3": 0.99, "Zn1": -4.21, "Zn2": -2.46}, "mean_basin_volumes_Å3": {"Sr": 21.8, "Mg": 13.1, "Zn": 46.0}, "electrons_outside_the_atoms_per_formula_unit": 0.53}, "structure": {"cell": {"a": 5.617, "b": 14.251, "c": 7.538, "beta": 110.44}, "sites": [["Sr", "2a", 0, 0, 0], ["Mg", "2c", 0, 0, 0.5], ["Mg", "8j", 0.0978, 0.3883, 0.2145], ["Mg", "8j", 0.1668, 0.1794, 0.3437], ["Zn", "2d", 0, 0.5, 0.5], ["Zn", "4e", 0.25, 0.25, 0]], "relaxed_in": "r²SCAN", "starting_structure": "a calculated one from the Alexandria database"}, "ground_state": {"method": "r²SCAN", "program": "our DFT code", "energy_above_hull_meV_per_atom": 12, "magnetic_order": "none"}, "notes_on_the_results": {"notes": ["The density has maxima away from the nuclei, whose 0.53 electrons per formula unit belong to no atom."]}, "run_times": {"this_property": ["Our DFT code, r²SCAN single point with Bader charges (13 atoms, 375 k-points): 23 s on 16 vCPUs (AMD EPYC)."]}}